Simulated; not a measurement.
{"formula": "Sc6SiTe5", "space_group": "C2/m", "property": "surface energy and work function", "of": {"face": "(1 3 1)", "termination": "Sc, with Sc4SiTe5 at 0.30 Å beneath it as cut"}, "method": {"name": "r²SCAN on a slab", "program": "dft", "known_error": "In our r²SCAN tests, work functions were 0.2 eV too low on average and up to 0.7 (37 faces of 16 crystals), and five elements' mean surface energies within 21% of measurement; compounds' are untested."}, "notes": ["The surface stress is rough: in our test on one face of a metal, it went from 0.8 to 1.9 N/m with the mesh and the thickness.", "The cut breaks 9.8 Sc–Te (2.92 to 3.15 Å), 3.9 Sc–Sc (3.68 to 3.69 Å) and 2.0 Sc–Si (2.62 Å) bonds per nm², for the two new faces together.", "The slab is bare and stoichiometric. A learned potential (PET-OMat) chose its cut and starting positions, from which r²SCAN relaxed it. A reconstruction may have been missed, and no other thickness was tried.", "The values leave out spin–orbit coupling."], "caution": "Some of these results are doubtful; see the notes after them.", "structure": {"cell": {"a": 7.157, "b": 12.389, "c": 7.135, "beta": 109.5}, "sites": [["Sc", "4i", 0.2188, 0, 0.7675], ["Sc", "8j", 0.2237, 0.1489, 0.2268], ["Si", "2a", 0, 0, 0], ["Te", "2d", 0, 0.5, 0.5], ["Te", "4g", 0, 0.3349, 0], ["Te", "4h", 0, 0.1751, 0.5]], "relaxed_in": "r²SCAN", "starting_structure": "a guess, made by putting other elements into another crystal's structure, and relaxing or resizing it with learned potentials", "slab": {"atoms": 48, "thickness_A": 11.7, "surface_cell": {"a": 9.22, "b": 11.67, "gamma": 71.7}}}, "values": {"surface_energy_J_per_m2": 0.51, "work_function_eV": 3.43, "tensile_surface_stress_averaged_over_directions_N_per_m": 1.6, "outer_atoms_move_out_from_slab_middle_A": {"Sc": -0.6}}, "ground_state": {"method": "r²SCAN", "program": "dft", "energy_above_hull_meV_per_atom": 4, "magnetic_order": "ferromagnetic", "kind_of_order_is_decided_in_this_method": false}, "notes_on_the_results": {"notes": ["The slab loses the crystal's weak moments, of up to 0.11 μB, so its energy is counted from the crystal without them. A run can lose moments even where they would lower its energy, so a slab with moments may be lower.", "The remaining notes are on the crystal's structure and ground state.", "The magnetic order is undecided, since the lowest states are too close to rank with confidence. DFT often gives a metal weak moments that the real one lacks, so this one's may not be real."]}, "run_times": {"this_property": ["The learned potential PET-OMat, first guess at the structure, which DFT may not use (12 atoms): 7 s on 4 vCPUs (AMD EPYC).", "The learned potential PET-OMat, screening and relaxations of candidate slabs, 3 runs (at most 96 atoms): from 34 s (1 face) to 4.8 min (17 faces) on 16 vCPUs (AMD EPYC), summing to 6.1 min.", "r²SCAN relaxation in a fixed cell, 4 runs (spin-polarised, cell with vacuum): from 92 s (24 atoms, 36 k-points, 4 steps) to 6.3 min (48 atoms, 16 k-points, 5 steps) on 16 vCPUs (AMD EPYC), summing to 14 min.", "r²SCAN single point, 10 runs: from 40 s (12 atoms, 690 k-points) to 5.1 min (48 atoms, 35 k-points, spin-polarised, cell with vacuum) on 16 vCPUs (AMD EPYC), summing to 27 min.", "Together these used 13 vCPU-hours.", "These runs were for 3 cuts of its faces together."]}}